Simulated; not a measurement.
{"material": "amorphous Ge₃₇Te₆₃", "family": "chalcogenide glasses", "design": {"Ge": 37, "As": 0, "Sb": 0, "Si": 0, "Ga": 0, "chalcogens": {"Te": 100}}, "nominal_atomic_percent": {"Ge": 37, "Te": 63.0}, "method": "A learned potential (a NEP fitted to r²SCAN-D3) cooled 16 melts of about 400 atoms from 1400 K at 0.5 K/ps in LAMMPS. The melts were cooled under 0.1 GPa, which was then released. The densities and neighbours are the potential's, at 300 K, over the 16 that stayed amorphous. The mean coordination counts an atom's neighbours, which lie within 1.18 times the sum of the covalent radii. The neighbours are counted in the same way. The rest are means over small cells, which the potential quenched faster. r²SCAN-D3 in the DFT code relaxed the atoms without spin, in a cell whose volume the potential had set, and HSE06 was run on the result. A gap lies between a cell's highest filled and lowest empty levels at Γ. The gap without tail states leaves about four orbitals per hundred atoms out of each band. The formation energy is from the elements' crystals, with no correction. The quench is many orders of magnitude faster than any real melt's, and the glass has no hydrogen or pores, so a deposited film may be denser or lighter. This composition may crystallise or unmix when it is really melted. In tests r²SCAN-D3 lowered the potential's resting cells by 20 to 75 meV/atom, so the potential's structures are approximate.", "check_against_measurements": {"summary": "This method's density was compared with 44 bulk chalcogenide glasses. It was 5% low on average and 12% low at worst, and a change between any two was off by 4.4% (root mean square). Between like glasses of one series it did no better than keeping the volume of an atom constant. The error follows the composition, for a reason that is unchecked. Ge–As–Se glasses with at most 25% Ge and at least 60% Se were 6 to 10% too light and GeS₂ 12%, while selenides with 33 to 40% Ge were within 2%, glasses with Ga within about 3%, and tellurides 0 to 5% too light. The number density is the same quantity over the known mean mass, so it has the same errors. No deposited film was compared, and nor was any gap, formation energy or coordination number.", "properties": {"density": {"bar": "met", "least_change_taken_as_resolved": "13%"}, "number density": {"bar": "met", "least_change_taken_as_resolved": "13%"}}}, "density_g_per_cm3": {"mean": 5.353, "standard_error": 0.016}, "atoms_per_nm3": {"mean": 30.052, "standard_error": 0.089}, "mean_coordination": {"mean": 2.878, "standard_error": 0.009}, "formation_energy_ev_per_atom": {"mean": 0.05, "standard_error": 0.004}, "r2scan_gap_ev": {"mean": 0.512, "standard_error": 0.024}, "r2scan_gap_without_tail_states_ev": {"mean": 0.901, "standard_error": 0.015}, "hse06_gap_ev": {"mean": 0.752, "standard_error": 0.041}, "hse06_gap_without_tail_states_ev": {"mean": 1.202, "standard_error": 0.024}, "each_glass_density_g_per_cm3": [5.264, 5.415, 5.304, 5.314, 5.356, 5.315, 5.302, 5.381, 5.421, 5.245, 5.379, 5.398, 5.404, 5.317, 5.345, 5.481], "neighbours": {"Ge": {"Ge": {"number": 0.338, "distance_angstrom": 2.563}, "Te": {"number": 3.442, "distance_angstrom": 2.718}}, "Te": {"Ge": {"number": 2.022, "distance_angstrom": 2.718}, "Te": {"number": 0.326, "distance_angstrom": 2.9}}}, "small_cells": {"asked": 6, "relaxed": 6, "with_hse06": 6, "whose_relaxation_ended_early": 0, "with_crystalline_order": 0}, "run_times": ["a learned potential's quench at 0.5 K/ps in LAMMPS, 4 melts to a run, 4 runs (400 atoms): 4,733 to 5,706 s each on 4 vCPUs (AMD EPYC).", "a learned potential's quench of 6 small cells in LAMMPS (81 atoms): 186 s on 4 vCPUs (AMD EPYC).", "r²SCAN-D3 relaxation, 6 runs (81 atoms): 121 to 248 s each on 16 vCPUs (AMD EPYC).", "r²SCAN-D3 single point, 6 runs (81 atoms): 9 to 16 s each on 16 vCPUs (AMD EPYC, Intel Xeon).", "HSE06 single point, 6 runs (81 atoms): 30 to 59 s each on 16 vCPUs (AMD EPYC, Intel Xeon)."]}